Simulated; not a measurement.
{"formula": "Sc6SnP2Se3", "space_group": "C2/m", "property": "Bader charges", "method": {"name": "r²SCAN, with Bader's analysis of the density", "program": "our DFT code", "known_error": "In our tests on over 100 crystals, our DFT code's and VASP's mean charges of an element differed by 0.01 e in the median, and by about 0.3 e at most, in perchlorates, where our DFT code's match a calculation with all the electrons."}, "notes": ["Sites are numbered by element in the order of the structure's list, and are given only where an element's atoms differ by 0.05 e or more.", "A Bader charge is not an oxidation state: in a salt it's usually smaller, and in an alloy it also counts how the atoms share the space.", "Our own script averages the atoms' charges, and gives any maximum of the density on a bond between two like atoms of a non-metal or metalloid to those atoms.", "Electrons between the atoms, as in an electride, count as an atom's unless the density has a maximum there.", "The values leave out spin–orbit coupling."], "values": {"mean_charges_e": {"Sc": 1.63, "Sn": -1.63, "P": -1.92, "Se": -1.44}, "charges_of_unlike_sites_e": {"Sc1": 1.65, "Sc2": 1.67, "Sc3": 1.58}, "mean_basin_volumes_Å3": {"Sc": 11.4, "Sn": 34.0, "P": 28.5, "Se": 30.0}}, "structure": {"cell": {"a": 16.979, "b": 3.842, "c": 7.863, "beta": 103.66}, "sites": [["Sc", "4i", 0.1712, 0, 0.1071], ["Sc", "4i", 0.1743, 0, 0.5715], ["Sc", "4i", 0.4934, 0, 0.7373], ["Sn", "2a", 0, 0, 0], ["P", "4i", 0.3321, 0, 0.6629], ["Se", "2c", 0, 0, 0.5], ["Se", "4i", 0.3347, 0, 0.1682]], "relaxed_in": "r²SCAN", "starting_structure": "a calculated one from the Alexandria database"}, "ground_state": {"method": "r²SCAN", "program": "our DFT code", "energy_above_hull_meV_per_atom": 55, "magnetic_order": "none"}, "run_times": {"this_property": ["Our DFT code, r²SCAN single point with Bader charges (12 atoms, 405 k-points): 20 s on 16 vCPUs (AMD EPYC)."]}}